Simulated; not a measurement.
{"series": "The residual resistivity of TiN (rock salt) with Cl on sites of N", "what_changes": "their number", "about": "These values are gathered from the members' own records, and the series may have further members that aren't given here. A pair of members is compared in the methods that have both. The methods disagree on it if two put it in opposite orders, each by more than any stated margin, and it's otherwise too close to tell if one is within that margin. Signs are counted likewise. A percentage is null where the mean size is within the margin. Agreement between methods doesn't show that they're right.", "quantities": [{"quantity": "the residual resistivity, in µΩ·cm", "methods_and_checks": ["The Kubo–Greenwood formula on plane-wave DFT in VASP, with our own extrapolation from an added scattering rate η to none, in three random supercells of about 200 sites, with their atoms at rest after relaxations by a learned potential and then PBEsol. The cells' scatter leaves a value unsure by several per cent or more, in all the methods alike, so close members' order is unsure. We didn't calculate whether a crystal would hold so much disorder. We compared about 680 of our results with about 3 defects for each 100 sites, in PBEsol, with the dilute limit by another method and program, which they needn't match exactly. In hosts with ample carriers, about 530 defects with no spin gave a median of 0.99 times that limit, with four fifths between 0.78 and 1.22 times, and all between 0.3 and 2.5. Another 70 weak scatterers, whose limit is under 5 µΩ·cm, gave 0.8 to 2.3 times, and 34 that were run with spin 0.2 to 1.9. In semimetals and other hosts with few carriers, 46 gave 0.1 to 3.3 times. That leaves out the cases that we call unresolved and ten whose guests lay in another place, and no larger amount was compared. The functionals share these errors, so their spread is no bound on them. This method narrowly passed its lab check on crystals. r²SCAN (or PBEsol, for three with moments) was off by a factor of 1.32 on average, where our limit for passing is 1.35, against the measured residual resistivities of 21 crystals with 2 to 26% of vacancies or solutes. It gave 0.6 to 1.3 times the measured value, but 3.5 times for one nitride whose perfect crystal is unstable. It put in the right order all ten pairs that differ only in amount, and whose measured values differ by over 20%. None had interstitials or exchanged atoms, and none was of NiAl, TiN, Ru, Mo, Rh or Ir."], "members": [{"member": "2.9 for each 100 of all its sites, which is 6% of its N sites", "r²SCAN": 30.5, "PBEsol": 30.2, "LDA": 30.4}, {"member": "5.8 for each 100 of all its sites, which is 12% of its N sites", "r²SCAN": 56.8, "PBEsol": 55.0, "LDA": 55.1}, {"member": "12.0 for each 100 of all its sites, which is 24% of its N sites", "r²SCAN": 121.0, "PBEsol": 114.0, "LDA": 114.0}], "agreement": {"margin": 2.0, "all methods": {"on_each_member's_sign": {"agree": 3, "disagree": 0}, "on_each_pair's_order": {"agree": 3, "disagree": 0}}, "PBEsol against r²SCAN": {"on_each_member's_sign": {"agree": 3, "disagree": 0}, "on_each_pair's_order": {"agree": 3, "disagree": 0}, "mean_difference": -3.03, "mean_absolute_difference_as_percent_of_the_mean_size": 4.4, "mean_absolute_difference_in_changes_between_members_as_percent_of_their_mean_size": 7.4}, "LDA against r²SCAN": {"on_each_member's_sign": {"agree": 3, "disagree": 0}, "on_each_pair's_order": {"agree": 3, "disagree": 0}, "mean_difference": -2.93, "mean_absolute_difference_as_percent_of_the_mean_size": 4.2, "mean_absolute_difference_in_changes_between_members_as_percent_of_their_mean_size": 7.6}}}]}